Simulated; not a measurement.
{"formula": "AgCu2AsTe4", "space_group": "I-42m", "property": "shifts of the vibrations at Γ with pressure", "method": {"name": "harmonic modes at Γ, from force constants by displacements in r²SCAN+rVV10, in cells with 2% less and more volume, with the shape and atoms relaxed", "program": "The DFT code, with our own scripts for the modes and their slopes", "known_error": "In our only test on a metal, Sb, the slope was nearly twice the measured one, while in 14 insulators without moments, half of 62 measured slopes, all under 10 cm⁻¹ per GPa, were met within 0.4."}, "notes": ["A Grüneisen parameter is −d ln ν/d ln V, and a slope is that times the frequency over the bulk modulus, both at zero pressure and 0 K.", "Under 50 cm⁻¹ neither a Grüneisen parameter nor a slope counts as a value, since a small error in the forces can change them much.", "In our tests, two codes' Grüneisen parameters differed by up to 0.15 for lines above 170 cm⁻¹, and mostly by up to 0.4 for those from 90 to 150, and none under 90 was compared. For a line near 90 cm⁻¹ that pressure softens fast, they were −5.9 and −4.4.", "In our tests on 20 non-magnetic metals in r²SCAN, 1.5 times the k-points along each axis changed the highest line's Grüneisen parameter by 3% or less in 18, and by 10 and 14% in the other two.", "The k-points can move a metal's low modes far: in our tests a denser mesh raised one by half in one metal, and made a large imaginary one real in another.", "The values leave out spin–orbit coupling.", "The remaining notes are on the crystal's structure and ground state.", "r²SCAN+rVV10 puts Cu's and Ag's filled d levels too high, so such a compound's gap is typically 0.6 to 1.1 eV too narrow, and can close."], "caution": "Some of these results are doubtful; see the notes after them.", "values": {"highest_mode_slope_cm-1_per_GPa": 6.0, "highest_mode_gruneisen_parameter": 1.66, "least_gruneisen_parameter_of_modes_from_50_cm-1": -0.8, "modes": [{"frequency_cm-1": 33, "symmetry": "E", "allowed_in": "Raman and infrared", "gruneisen_parameter": null, "slope_cm-1_per_GPa": null, "kinetic_energy_and_motion": "Te 49%, Ag 31%, Cu 19%"}, {"frequency_cm-1": 62, "symmetry": "B1", "allowed_in": "Raman", "gruneisen_parameter": -0.8, "slope_cm-1_per_GPa": -0.9, "kinetic_energy_and_motion": "Cu 57%, Te 43%"}, {"frequency_cm-1": 65, "symmetry": "E", "allowed_in": "Raman and infrared", "gruneisen_parameter": -0.6, "slope_cm-1_per_GPa": -0.7, "kinetic_energy_and_motion": "Te 65%, Cu 16%, As 16%"}, {"frequency_cm-1": 67, "symmetry": "B2", "allowed_in": "Raman and infrared", "gruneisen_parameter": 0.4, "slope_cm-1_per_GPa": 0.5, "kinetic_energy_and_motion": "Ag 47%, Te 39%"}, {"frequency_cm-1": 118, "symmetry": "A1", "allowed_in": "Raman", "gruneisen_parameter": 1.6, "slope_cm-1_per_GPa": 3.4, "kinetic_energy_and_motion": "Te 100%"}, {"frequency_cm-1": 125, "symmetry": "E", "allowed_in": "Raman and infrared", "gruneisen_parameter": 2.2, "slope_cm-1_per_GPa": 5.0, "kinetic_energy_and_motion": "Ag 49%, Te 32%, Cu 17%"}, {"frequency_cm-1": 132, "symmetry": "B2", "allowed_in": "Raman and infrared", "gruneisen_parameter": 2.1, "slope_cm-1_per_GPa": 5.1, "kinetic_energy_and_motion": "Te 46%, Ag 34%, Cu 18%"}, {"frequency_cm-1": 137, "symmetry": "A1", "allowed_in": "Raman", "gruneisen_parameter": 1.6, "slope_cm-1_per_GPa": 4.0, "kinetic_energy_and_motion": "Te 100%"}, {"frequency_cm-1": 139, "symmetry": "A2", "allowed_in": "neither Raman nor infrared", "gruneisen_parameter": 1.8, "slope_cm-1_per_GPa": 4.4, "kinetic_energy_and_motion": "Te 100%"}, {"frequency_cm-1": 153, "symmetry": "B2", "allowed_in": "Raman and infrared", "gruneisen_parameter": 1.9, "slope_cm-1_per_GPa": 5.2, "kinetic_energy_and_motion": "Cu 64%, Te 31%; stretches Cu–Te"}, {"frequency_cm-1": 168, "symmetry": "E", "allowed_in": "Raman and infrared", "gruneisen_parameter": 2.6, "slope_cm-1_per_GPa": 7.7, "kinetic_energy_and_motion": "Cu 67%, Te 29%; stretches Cu–Te"}, {"frequency_cm-1": 177, "symmetry": "B1", "allowed_in": "Raman", "gruneisen_parameter": 2.25, "slope_cm-1_per_GPa": 7.2, "kinetic_energy_and_motion": "Te 57%, Cu 43%; stretches Cu–Te"}, {"frequency_cm-1": 185, "symmetry": "E", "allowed_in": "Raman and infrared", "gruneisen_parameter": 2.4, "slope_cm-1_per_GPa": 8.0, "kinetic_energy_and_motion": "Cu 54%, Te 37%; stretches Cu–Te"}, {"frequency_cm-1": 191, "symmetry": "E", "allowed_in": "Raman and infrared", "gruneisen_parameter": 1.49, "slope_cm-1_per_GPa": 5.1, "kinetic_energy_and_motion": "As 62%, Te 26%; stretches As–Te"}, {"frequency_cm-1": 200, "symmetry": "B2", "allowed_in": "Raman and infrared", "gruneisen_parameter": 1.66, "slope_cm-1_per_GPa": 6.0, "kinetic_energy_and_motion": "As 77%, Te 21%; stretches As–Te"}], "bulk_modulus_GPa": 56, "percent_change_of_axes_for_1_percent_of_volume": {"a": 0.3, "c": 0.4}}, "structure": {"cell": {"a": 6.131, "c": 11.72}, "sites": [["Ag", "2a", 0, 0, 0], ["Cu", "4d", 0, 0.5, 0.25], ["As", "2b", 0, 0, 0.5], ["Te", "8i", 0.243, 0.243, 0.3622]], "relaxed_in": "r²SCAN+rVV10", "starting_structure": "a calculated one from the Alexandria database"}, "ground_state": {"method": "r²SCAN+rVV10", "program": "dft", "energy_above_hull_meV_per_atom": 30, "magnetic_order": "none"}, "notes_on_the_results": {"notes": ["If it's really a metal, free electrons largely hide the infrared lines.", "A separate calculation of its harmonic spectrum, by frozen waves, found no imaginary mode at its own wavevectors."]}, "run_times": {"this_property": ["r²SCAN+rVV10 relaxation in a fixed cell, 5 runs (8 atoms, 432 k-points): from 7 s (1 step) to 26 s (2 steps) on 16 vCPUs, summing to 88 s.", "r²SCAN+rVV10 finite-difference Γ-point phonons with their ground state, 3 runs (8 atoms, 432 k-points): 5.3 to 8.0 min each on 16 vCPUs, summing to 19 min.", "Together these used 5.4 vCPU-hours."]}}